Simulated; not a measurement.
{"formula": "V2O5", "space_group": "Pnma", "property": "elastic stiffness", "method": {"name": "r²SCAN, from the stresses under strains of about 1% with the atoms relaxed, at 0 K", "program": "dft", "known_error": "In our tests of r²SCAN on semiconductors and insulators without moments, the bulk modulus was typically 6% from the measured one (167 crystals), and the shear modulus 4%, mostly too high (57)."}, "notes": ["The constants are the independent ones, in Voigt's notation, with x along a and y in the plane of a and b.", "The first three moduli are a polycrystal's, as Hill's means of Reuss's and Voigt's bounds, and they give the sound speeds and the Debye temperature. The hydrostatic bulk modulus is a single crystal's, in the limit of zero pressure. The minimum conductivity is Cahill's estimate of what vibrations alone would carry in the same solid fully disordered, at high temperature, and isn't the crystal's.", "An elastically stable crystal can still have unstable vibrations.", "The remaining notes are on the crystal's structure and ground state.", "A crystal with this formula and space group has been made, but this one began from another, predicted structure, and needn't have the same arrangement of atoms.", "The gap in r²SCAN is typically 20 to 30% too narrow, by our tests."], "caution": "Some of these results are doubtful; see the notes after them.", "values": {"bulk_modulus_GPa": 30.0, "shear_modulus_GPa": 21.2, "young_modulus_GPa": 51.4, "poisson_ratio": 0.21, "elastically_stable": true, "elastic_constants_GPa": {"C11": 27.2, "C12": 26.5, "C13": 12.2, "C22": 186, "C23": 20.4, "C33": 28.3, "C44": 21.8, "C55": 25.7, "C66": 20.5}, "density_g_per_cm3": 3.13, "hydrostatic_bulk_modulus_GPa": 19.9, "bulk_modulus_bounds_GPa": [19.9, 40.0], "shear_modulus_bounds_GPa": [16.6, 25.8], "universal_anisotropy_index": 3.8, "bulk_over_shear_modulus": 1.42, "young_moduli_along_x_y_z_GPa": [20.1, 157, 22.4], "linear_compressibilities_along_x_y_z_per_TPa": [26.9, -1.14, 24.6], "longitudinal_sound_speed_km_per_s": 4.31, "transverse_sound_speed_km_per_s": 2.6, "mean_sound_speed_km_per_s": 2.87, "debye_temperature_K": 357, "minimum_lattice_thermal_conductivity_W_per_m_K": 0.92}, "measured": ["Measured on V2O5 (Pmmn): bulk modulus 50 GPa.", "Measured on V2O5 (rhombic, Pmmn): density 3.357 g/cm³ (291 K).", "Measured on V2O5 (α, Pmmn): density 3.4 g/cm³.", "Measured on V2O5 (shcherbinaite, Pmmn): density 3.36 g/cm³ (synthetic)."], "structure": {"cell": {"a": 7.952, "b": 6.455, "c": 7.514}, "sites": [["V", "4c", 0.1193, 0.25, 0.1185], ["V", "4c", 0.3257, 0.25, 0.7349], ["O", "4c", 0.1394, 0.25, 0.6637], ["O", "4c", 0.2889, 0.25, 0.9782], ["O", "4c", 0.4464, 0.25, 0.5112], ["O", "8d", 0.1229, 0.0314, 0.2475]], "relaxed_in": "r²SCAN", "starting_structure": "a calculated one from the Materials Project"}, "ground_state": {"method": "r²SCAN", "program": "dft", "energy_above_hull_meV_per_atom": 19, "magnetic_order": "none"}, "notes_on_the_results": {"notes": ["The crystal is so anisotropic that its polycrystal's moduli are only a rough guide.", "The remaining notes are on the crystal's structure and ground state.", "The crystal lies 19 meV per atom above another structure of this formula, one from our own calculations in space group P4/n.", "Another structure of this formula, a measured one (COD 2020756) in space group Pmmn, lies 7 meV per atom below the crystal."]}, "run_times": {"this_property": ["r²SCAN relaxation in a fixed cell for the elastic constants, 7 runs (28 atoms, 48 k-points): from 7 s (2 steps) to 47 s (7 steps) on 16 vCPUs, summing to 3.8 min."]}}